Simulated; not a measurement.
{"property": "core-level binding energies and their shifts (XPS)", "surface": "bare TiN(100)", "species": "NH2 (amino radical), adsorbed whole. Its N is bonded to 1 Ti of the surface.", "structure_from": "r²SCAN+rVV10 in our DFT code relaxed it, after a search with a learned potential. It's the lowest structure found in which the adsorbate stays whole, and its reactions, which may lead lower, weren't searched for. In that functional it lies at -2.96 eV from the clean slab and the free adsorbate.", "series": ["Core levels after adsorption of NHx on bare TiN(100), changing the number of H", "Core levels after adsorption of the radicals CH3, NH2, OH and F on bare TiN(100), changing the element", "Core levels after adsorption of NH2 on the bare (100) faces of cubic nitrides and carbides, changing the compound", "Core levels after adsorption of NH2 on the metals, nitrides and oxides that meet in selective deposition, changing the surface"], "slab": "The slab was cut from the bulk crystal, with 4 atomic layers. The lowest 2 are held at the bulk's places. Here its cell has 52 Ti, 53 N and 2 H in all, on 1.16 nm², which makes 0.86 of the added species per nm².", "definition": "A binding energy is the energy that takes one electron out of that atom's core shell, with the other electrons relaxed and the nuclei held, as in the main line of an X-ray photoelectron spectrum (XPS). It counts from the Fermi level. For a shift from a gas, the clean face's work function is added. A shift is this line less the other, so that a positive one is a higher binding energy. Its initial-state part is the change in the depth of the shell's Kohn–Sham level without a hole, and its final-state part is the rest, which is negative where the hole is better screened. Satellites, multiplets and vibrations are left out.", "method": "Plane-wave PAW DFT in VASP 6.6.1, in r²SCAN, RPBE and PBEsol, all on that one structure, with a cutoff of 450 eV, real-space projectors, Gaussian smearing of 0.15 eV, a Γ-centred 3×3 mesh, and the Coulomb kernel cut off across the vacuum. The PAW files are Ti_sv, N_GW and H. Each energy is the difference of two self-consistent total energies, with and without the hole (ΔSCF). The hole is spherical and has no spin, and the rest of the core is frozen. The runs have no spin. The electron goes to the Fermi level. Our own classical correction, for a charge and its mirror image with the calculated dipole, takes out the repulsion of the hole's periodic images. Charges are Bader's, from critic2, and count the hole's own. They're only a rough guide to a shift, since a hole makes its atom's basin swell, and the border between two atoms of one element moves easily. So a species' gain of Bader electrons overstates what the hole draws from the slab, most of all where its atom is bonded to the surface. A bond here is a distance within about 0.4 Å of the sum of two covalent radii.", "scale": "The calculation gives only differences, so each functional is made to match one measured line of each element, which no shift depends on: N 1s at 405.52 eV in NH3 gas (as given by Jana and Herbert, 2023); Ti 2p3/2 at 453.8 eV from the Fermi level in titanium (as given by the X-Ray Data Booklet).", "known_errors": "Our lab check was on faces of metals, clean and with atoms or small molecules. r²SCAN missed 19 measured shifts of the substrate's own top atoms by 0.07 eV on average, or 20% of their mean size (RPBE by 0.06 eV and PBEsol by 0.06 eV), and by 0.1 at most, and had the right sign in 15 of the 15 of 0.2 eV or more. It missed 34 binding energies by 0.20 eV on average, or 0.05% (RPBE by 0.26 eV and PBEsol by 0.27 eV), and by 0.7 at most. In a change of those from one species or surface to another it missed by 0.29 eV, or 23% of the changes' mean size. That met our own marks. It had no case like this one, with such a species on this sort of substrate, so these values' errors may be larger. The scale of Ti is set in a metallic crystal, and carries over to other materials less well. On such scales r²SCAN's binding energies of gases were off from measurements by -0.1 to +0.1 eV for Sn, -1.2 to -0.3 eV for Ti, -1.1 to -0.3 eV for Cr, +0.3 to +0.4 eV for Fe and +0.2 to +0.9 eV for Co (at most 0.3%), and no other element was tested. A distance between such a line and another element's has that error too, and shifts between like compounds should be surer. On the molecules by which we chose the PAW files, r²SCAN's shifts differed on average from those of all-electron PySCF, whose whole core relaxes, by 0.04 eV for N (1%; 8 molecules; 0.02 eV in the final-state part alone) and 0.09 eV for Ti (3%; 3 molecules; 0.10 eV in the final-state part alone). In tests on Al, Cu or Ru, a line moved by 0.02 eV on average and 0.07 at most with the holes twice as far apart, at the same coverage (6 holes, in PBEsol); by 0.01 eV on average and 0.02 at most with a finer k-mesh (6 holes, in PBEsol); by 0.04 eV on average and 0.14 at most with a cutoff of 600 eV and exact projectors (6 holes, in r²SCAN). At the top of a tall species the holes' distance moved one by 0.11 eV. No thicker slab of a metal was tested. No shift of a surface species from a free molecule was checked against measurements, and such a one also has the error of the face's vacuum level. The lines are for this coverage, and include the field of the species in the other cells. In three PBEsol tests outside metals, a quarter of the coverage moved a line by 0.14 to 0.37 eV, or 14 to 27% of the species' change to the vacuum level. A line also depends on its structure: bonds 0.02 Å shorter moved one molecule's Hf 4f by 0.22 eV.", "substrate": {"about": "Its own lines are of a hole in a supercell of 128 atoms of the bulk crystal, at the slab's calculated lattice. The scales' crystals have lattices of their own, so even a pure metal's line can differ a little from the one that sets its scale.", "binding_energy_eV": {"Ti 2p3/2": {"r²SCAN": 454.73, "RPBE": 454.75, "PBEsol": 454.76}, "N 1s": {"r²SCAN": 397.22, "RPBE": 397.22, "PBEsol": 397.43}}, "clean_face's_work_function_eV": {"r²SCAN": 2.71, "RPBE": 2.63, "PBEsol": 2.91}, "work_function_with_the_species_in_r²SCAN_eV": 2.78}, "lines": [{"line": "N 1s", "atom": "N1", "which_is": "N in NH2, bonded to 2 H, and to Ti of the surface", "atoms_like_it_with_itself": 1, "bond_lengths_ang": {"H": [1.01, 1.01], "surface Ti": [1.94]}, "height_over_the_clean_face's_outermost_heavy_atom_ang": 2.1, "doubt": "With a hole in every cell the work function is under 2 eV, so the species probably draws too many electrons. In one such test, putting the holes twice as far apart cut those by 30%, and the line by 0.11 eV.", "binding_energy_eV": {"r²SCAN": 397.68, "RPBE": 397.62, "PBEsol": 397.65}, "shifts": [{"from": "the substrate's own line", "eV": {"r²SCAN": 0.46, "RPBE": 0.4, "PBEsol": 0.21}, "initial-state_part_in_r²SCAN_eV": -0.87, "final-state_part_in_r²SCAN_eV": 1.33}, {"from": "free NH3's N bonded to 3 H", "eV": {"r²SCAN": -5.14, "RPBE": -5.28, "PBEsol": -4.97}, "initial-state_part_in_r²SCAN_eV": -1.14, "final-state_part_in_r²SCAN_eV": -4.0}], "in_r²SCAN": {"bader_charge_without_and_with_the_hole_e": [-1.33, -1.35], "species'_gain_of_bader_electrons_with_the_hole": 0.46, "correction_for_the_hole's_images_already_included_eV": -0.03}}, {"line": "Ti 2p3/2", "atom": "Ti2", "which_is": "surface Ti bonded to 5 N, and to N of the species", "atoms_like_it_with_itself": 1, "bond_lengths_ang": {"N": [2.12, 2.12, 2.15, 2.15, 2.31], "species N": [1.94]}, "height_over_the_clean_face's_outermost_heavy_atom_ang": 0.2, "binding_energy_eV": {"r²SCAN": 455.38, "RPBE": 455.3, "PBEsol": 455.28}, "shifts": [{"from": "the substrate's own line", "eV": {"r²SCAN": 0.65, "RPBE": 0.55, "PBEsol": 0.53}, "initial-state_part_in_r²SCAN_eV": 0.62, "final-state_part_in_r²SCAN_eV": 0.03}], "in_r²SCAN": {"bader_charge_without_and_with_the_hole_e": [1.99, 1.61], "correction_for_the_hole's_images_already_included_eV": 0.0}}], "agreement_of_the_functionals": {"shifts_whose_sign_they_agree_on": 3, "shifts_whose_sign_they_disagree_on": 0, "their_mean_span": "0.22 eV, or 11% of the shifts' mean size"}, "clean_face's_top_atoms'_binding_energies_in_r²SCAN_eV": ["N bonded to 5 Ti, 0.0 Å deep: 396.83", "Ti bonded to 5 N, 0.2 Å deep: 454.80", "N bonded to 6 Ti, 2.2 Å deep: 397.44", "Ti bonded to 6 N, 2.2 Å deep: 454.55"], "structure": {"about": "In Å, with z along the outward normal. The atoms with lines are numbered, and the rest of the species and the slab's nearest atoms follow.", "cell_ang": [[10.77, 0.0, 0.0], [0.0, 10.77, 0.0], [0.0, 0.0, 20.0]], "atoms": ["N1 0.00 0.00 0.00", "Ti2 0.00 0.00 -1.94", "H 0.16 -0.81 0.58", "H -0.16 0.81 0.59", "N 0.42 -2.07 -2.14", "N -0.42 2.07 -2.14", "N 2.09 0.42 -2.20", "N -2.09 -0.42 -2.20", "N 0.00 0.00 -4.26", "Ti -1.66 -2.48 -2.29", "Ti -2.49 1.65 -2.29", "Ti 2.49 -1.65 -2.29", "Ti 1.66 2.48 -2.29", "Ti 0.41 -2.03 -4.29", "Ti -0.41 2.04 -4.29", "Ti -2.04 -0.41 -4.31", "Ti 2.04 0.41 -4.31"]}, "run_times": ["the ground state of a slab in VASP, in PBEsol and then RPBE and then r²SCAN (107 atoms): 2,819 s on 16 vCPUs (AMD EPYC).", "a core hole of a slab in VASP, in PBEsol and then RPBE and then r²SCAN, 2 runs (107 atoms): 2,658 to 3,955 s each on 16 vCPUs (AMD EPYC, Intel Xeon)."]}